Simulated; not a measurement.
{"material": "CoAl on Si(001)", "family": "metallic compounds on silicon and germanium", "design": {"semiconductor": "Si", "face": "(001)", "contact": "CoAl"}, "name": "CoAl on Si(001)", "semiconductor": "Si", "semiconductor_face": "(001)", "contact": "CoAl", "contact_structure": "CsCl type", "contact_space_group": "Pm-3m", "spin": "none, so any magnetic order is left out", "terminating_element": null, "segregated_element": null, "method": "Periodic cells of alternating semiconductor and contact, each with two interfaces and its own orientation of the contact, which takes the strain. The learned potential PET-MAD chose each cell's endings and arrangement. Our DFT code then relaxed all but the semiconductor's middle in r²SCAN (PAW, 480 eV). A barrier joins r²SCAN's Fermi level to the bulk's HSE06 band edges through the electrostatic potential in that middle, with spin–orbit coupling in the valence edge. It and the interface energy are means of the cell's two interfaces. The interface energy is against the bulk semiconductor and the strained contact, whose strain energy is the learned potential's, at the chemical potentials given, which are in the middle of any range that is left free, and against the pure element for any added atoms. That with no reservoir has each cell at the potentials that favour it least, of those that the two crystals allow. A relaxation has settled once its forces are under 0.12 eV/Å and the next step promises under 0.03 eV, or once they are under 0.35 eV/Å and two steps have gained under 0.03 eV.", "check_against_measurements": {"summary": "This method failed its comparison with measurements on such contacts. Against published barriers of 12 compound contacts on Si and Ge, half of them sputtered nitrides and most with one reading, it was 0.30 eV off (root mean square). The difference between two contacts was 0.36 eV off, which is worse than the 0.26 eV of predicting none, and had the right sign in only 7 of 18 pairs that differ by 0.2 eV or more. Three of the nitrides, including the worst miss, had an amorphous layer at the interface, which the calculation lacks, but it fails without them too. SiGe and interface energies are unchecked. So these values are this method's, and aren't known to be a real contact's.", "properties": {}}, "notes": ["every interface is clean and at 0 K; the search lets the outer 3 to 4 Å of each crystal mix, which for a reactive metal can take up most or all of the contact, as that may be only 11 Å thick", "the search is short and can miss the lowest arrangement, and the barriers have no image lowering or band bending", "the k-mesh is shifted to leave out the zone's centre, so states at a band's very edge aren't sampled; a negative barrier means that the Fermi level lies in the band, and its size is rough", "VASP supplied the band edges' small steps from the k-mesh to the true extrema, and the spin–orbit shift"], "caution": "Some of these results are doubtful; see the notes after them.", "electron_barrier_eV": 0.55, "hole_barrier_eV": 0.57, "hse06_band_gap_eV": 1.12, "interface_energy_J_per_m2": 1.01, "interface_energy_with_no_reservoir_J_per_m2": 1.6, "values_are": "means over the cells", "cells_without_a_result": 0, "barrier_standard_error_eV": 0.07, "barrier_standard_error_is": "from the 0.14 eV by which such a contact's cells usually scatter", "chemical_potentials_against_the_elements_eV": {"Si": 0.0, "Co": -0.54, "Al": -0.54}, "cells": [{"contact_face": "(100)", "contact_strains_percent": [-3.7, -3.7], "area_angstrom2": 74.0, "formula": "Al40Co52Si97", "electron_barrier_eV": 0.64, "hole_barrier_eV": 0.48, "interface_energy_J_per_m2": 0.75, "k_mesh": [4, 4, 1], "largest_force_eV_per_angstrom": 0.066, "relaxation_settled": true, "thickest_mixed_layer_angstrom": 1.3, "contact_atoms": 92, "contact_atoms_over_3.6_angstrom_from_the_semiconductors": 50, "structure_from_the_learned_potential": {"lattice_angstrom": [[3.846, 7.693, 0.0], [-7.693, 3.846, 0.0], [-3.534, 1.142, 38.45]], "species": ["Co", "Co", "Co", "Co", "Co", "Co", "Co", "Co", "Co", "Co", "Al", "Al", "Al", "Al", "Al", "Al", "Al", "Al", "Al", "Al", "Co", "Co", "Co", "Co", "Co", "Co", "Co", "Co", "Co", "Co", "Si", "Si", "Si", "Si", "Si", "Si", "Si", "Si", "Si", "Si", "Co", "Si", "Si", "Si", "Si", "Si", "Si", "Si", "Si", "Si", "Si", "Si", "Si", "Si", "Si", "Si", "Si", "Si", "Si", "Si", "Si", "Si", "Si", "Si", "Si", "Si", "Si", "Si", "Si", "Si", "Si", "Si", "Si", "Si", "Si", "Si", "Si", "Si", "Si", "Si", "Si", "Si", "Si", "Si", "Si", "Si", "Si", "Si", "Si", "Si", "Si", "Si", "Si", "Si", "Si", "Si", "Si", "Si", "Si", "Si", "Si", "Si", "Si", "Si", "Si", "Si", "Si", "Si", "Si", "Si", "Si", "Si", "Si", "Si", "Si", "Si", "Si", "Si", "Co", "Si", "Si", "Si", "Si", "Si", "Si", "Si", "Si", "Si", "Si", "Co", "Co", "Co", "Co", "Co", "Co", "Co", "Co", "Co", "Co", "Al", "Al", "Al", "Al", "Al", "Al", "Al", "Al", "Al", "Al", "Co", "Co", "Co", "Co", "Co", "Co", "Co", "Co", "Co", "Co", "Al", "Al", "Al", "Al", "Al", "Al", "Al", "Al", "Al", "Al", "Co", "Co", "Co", "Co", "Co", "Co", "Co", "Co", "Co", "Co", "Al", "Al", "Al", "Al", "Al", "Al", "Al", "Al", "Al", "Al"], "cartesian_positions_angstrom": [[-5.792, 3.849, -17.021], [-2.749, 6.147, -17.0], [-5.404, 6.513, -17.01], [-0.042, 5.754, -16.99], [-0.407, 3.057, -16.987], [-0.776, 0.371, -16.982], [-2.35, 8.846, -16.983], [-5.021, 9.204, -16.984], [-3.131, 3.472, -16.981], [0.342, 8.464, -16.967], [1.524, 6.905, -15.576], [-1.955, 1.92, -15.563], [1.147, 4.186, -15.552], [-1.602, 4.612, -15.555], [-1.232, 7.307, -15.553], [-3.46, 10.384, -15.526], [-6.894, 5.354, -15.511], [-4.681, 2.347, -15.511], [-3.89, 7.659, -15.496], [-4.286, 5.005, -15.47], [-0.043, 5.752, -14.109], [-0.413, 3.025, -14.048], [0.337, 8.454, -14.092], [-0.759, 0.359, -13.99], [-5.014, 9.224, -13.935], [-3.113, 3.474, -13.909], [-2.373, 8.864, -13.891], [-5.391, 6.509, -13.686], [-2.736, 6.176, -13.786], [-5.777, 3.858, -13.588], [1.098, 4.274, -12.745], [1.496, 6.91, -12.751], [-1.98, 1.843, -12.711], [-1.517, 4.556, -12.7], [-1.142, 7.288, -12.699], [-4.584, 2.223, -12.598], [0.597, 1.56, -12.514], [-3.557, 10.399, -12.536], [-4.165, 5.015, -12.449], [-3.867, 7.803, -12.432], [0.358, 8.3, -11.484], [-0.148, 4.337, -10.837], [-3.822, 9.367, -10.415], [0.054, 2.1, -10.213], [-3.846, 4.879, -10.124], [-3.888, 2.392, -10.02], [0.014, 6.494, -10.067], [-1.884, 1.926, -8.837], [1.984, 5.804, -8.928], [-1.944, 5.772, -8.883], [-2.014, 9.604, -8.859], [-5.726, 5.671, -8.874], [-1.845, 3.86, -7.469], [1.965, 7.688, -7.494], [-5.726, 7.679, -7.566], [-1.991, 7.683, -7.493], [-5.854, 3.811, -7.451], [-0.011, 7.68, -6.163], [-3.844, 3.84, -6.152], [-3.871, 7.701, -6.113], [-7.718, 3.854, -6.074], [0.064, 3.846, -6.128], [0.0, 9.616, -4.76], [-3.846, 5.77, -4.76], [-3.846, 9.616, -4.76], [0.0, 1.923, -4.76], [0.0, 5.77, -4.76], [1.923, 5.77, -3.4], [-1.923, 1.923, -3.4], [-1.923, 5.77, -3.4], [-1.923, 9.616, -3.4], [-5.77, 5.77, -3.4], [1.923, 7.693, -2.04], [-1.923, 3.846, -2.04], [-1.923, 7.693, -2.04], [-5.77, 3.846, -2.04], [-5.77, 7.693, -2.04], [-3.846, 7.693, -0.68], [-7.693, 3.846, -0.68], [0.0, 3.846, -0.68], [0.0, 7.693, -0.68], [-3.846, 3.846, -0.68], [-3.846, 9.616, 0.68], [0.0, 1.923, 0.68], [0.0, 5.77, 0.68], [0.0, 9.616, 0.68], [-3.846, 5.77, 0.68], [-1.923, 5.77, 2.04], [-1.923, 9.616, 2.04], [-5.77, 5.77, 2.04], [1.923, 5.77, 2.04], [-1.923, 1.923, 2.04], [-1.923, 7.693, 3.4], [-5.77, 3.846, 3.4], [-5.77, 7.693, 3.4], [1.923, 7.693, 3.4], [-1.923, 3.846, 3.4], [0.0, 3.846, 4.76], [0.0, 7.693, 4.76], [-3.846, 3.846, 4.76], [-3.846, 7.693, 4.76], [-3.846, 11.539, 4.76], [0.026, 5.782, 6.164], [-0.01, 9.571, 6.131], [-3.858, 5.762, 6.082], [-3.861, 9.65, 6.103], [-0.005, 1.925, 6.16], [-1.96, 5.808, 7.442], [-1.964, 9.566, 7.468], [-1.952, 1.845, 7.524], [1.975, 5.793, 7.563], [-5.739, 5.778, 7.514], [-5.426, 3.793, 8.719], [-2.136, 3.852, 8.718], [-2.541, 7.687, 8.756], [-5.133, 7.717, 8.838], [1.953, 7.655, 9.035], [0.109, 3.673, 9.408], [-3.819, 4.19, 10.175], [3.345, 7.386, 11.038], [-2.058, 7.977, 11.068], [0.694, 7.686, 11.094], [-4.82, 8.322, 11.184], [-5.519, 3.146, 11.163], [0.258, 4.934, 11.33], [-0.065, 2.331, 11.304], [-5.038, 5.747, 11.319], [-2.741, 2.715, 11.345], [-2.413, 5.343, 11.383], [-3.219, 9.596, 12.206], [-0.86, 6.547, 12.438], [1.834, 6.147, 12.423], [-0.533, 9.172, 12.378], [-1.643, 1.125, 12.5], [-6.674, 4.596, 12.535], [-3.554, 6.951, 12.605], [1.454, 3.436, 12.683], [-1.242, 3.818, 12.732], [-3.97, 4.19, 12.704], [0.656, 7.673, 14.106], [3.358, 7.26, 14.104], [-2.021, 8.091, 14.114], [-5.532, 3.01, 14.111], [-4.689, 8.49, 14.137], [0.301, 5.015, 14.166], [-2.823, 2.63, 14.164], [-2.401, 5.392, 14.177], [-5.108, 5.746, 14.179], [-0.108, 2.262, 14.188], [-3.965, 4.196, 15.578], [-3.553, 6.928, 15.597], [-1.655, 1.113, 15.596], [1.446, 3.448, 15.599], [-6.654, 4.569, 15.598], [1.829, 6.146, 15.602], [-0.506, 9.198, 15.612], [-1.259, 3.828, 15.6], [-0.866, 6.538, 15.608], [-3.179, 9.599, 15.637], [0.662, 7.672, 17.079], [0.281, 4.985, 17.063], [-0.104, 2.283, 17.056], [3.358, 7.284, 17.082], [-2.03, 8.058, 17.091], [-2.417, 5.368, 17.06], [-2.802, 2.667, 17.06], [-4.718, 8.445, 17.08], [-5.103, 5.748, 17.058], [-5.49, 3.052, 17.081], [-0.876, 6.517, 18.538], [-1.26, 3.827, 18.503], [-1.643, 1.132, 18.515], [1.818, 6.132, 18.537], [-3.568, 6.9, 18.54], [-3.953, 4.21, 18.525], [-0.491, 9.211, 18.546], [1.435, 3.439, 18.514], [-6.641, 4.594, 18.53], [-3.182, 9.595, 18.562], [0.666, 7.672, 19.99], [0.279, 4.977, 19.981], [-0.105, 2.288, 19.967], [3.354, 7.289, 19.994], [-2.026, 8.055, 20.011], [-2.41, 5.359, 19.992], [-2.794, 2.674, 19.978], [-4.727, 8.44, 20.002], [-5.109, 5.745, 19.995], [-5.491, 3.059, 20.008]]}, "structure_relaxed_in_r2scan": {"lattice_angstrom": [[3.846, 7.693, 0.0], [-7.693, 3.846, 0.0], [-3.534, 1.139, 38.477]], "species": ["Co", "Co", "Co", "Co", "Co", "Co", "Co", "Co", "Co", "Co", "Al", "Al", "Al", "Al", "Al", "Al", "Al", "Al", "Al", "Al", "Co", "Co", "Co", "Co", "Co", "Co", "Co", "Co", "Co", "Co", "Si", "Si", "Si", "Si", "Si", "Si", "Si", "Si", "Si", "Si", "Co", "Si", "Si", "Si", "Si", "Si", "Si", "Si", "Si", "Si", "Si", "Si", "Si", "Si", "Si", "Si", "Si", "Si", "Si", "Si", "Si", "Si", "Si", "Si", "Si", "Si", "Si", "Si", "Si", "Si", "Si", "Si", "Si", "Si", "Si", "Si", "Si", "Si", "Si", "Si", "Si", "Si", "Si", "Si", "Si", "Si", "Si", "Si", "Si", "Si", "Si", "Si", "Si", "Si", "Si", "Si", "Si", "Si", "Si", "Si", "Si", "Si", "Si", "Si", "Si", "Si", "Si", "Si", "Si", "Si", "Si", "Si", "Si", "Si", "Si", "Si", "Si", "Si", "Co", "Si", "Si", "Si", "Si", "Si", "Si", "Si", "Si", "Si", "Si", "Co", "Co", "Co", "Co", "Co", "Co", "Co", "Co", "Co", "Co", "Al", "Al", "Al", "Al", "Al", "Al", "Al", "Al", "Al", "Al", "Co", "Co", "Co", "Co", "Co", "Co", "Co", "Co", "Co", "Co", "Al", "Al", "Al", "Al", "Al", "Al", "Al", "Al", "Al", "Al", "Co", "Co", "Co", "Co", "Co", "Co", "Co", "Co", "Co", "Co", "Al", "Al", "Al", "Al", "Al", "Al", "Al", "Al", "Al", "Al"], "cartesian_positions_angstrom": [[-5.79, 3.853, -17.023], [-2.746, 6.15, -17.007], [-5.402, 6.518, -17.015], [-0.043, 5.755, -16.98], [-0.404, 3.064, -16.983], [-0.773, 0.377, -16.975], [-2.35, 8.847, -16.97], [-5.019, 9.206, -16.971], [-3.127, 3.48, -16.974], [0.339, 8.468, -16.961], [1.525, 6.908, -15.569], [-1.953, 1.926, -15.557], [1.153, 4.181, -15.536], [-1.605, 4.621, -15.537], [-1.241, 7.305, -15.537], [-3.456, 10.388, -15.512], [-6.881, 5.358, -15.501], [-4.681, 2.362, -15.501], [-3.888, 7.649, -15.472], [-4.282, 5.021, -15.452], [-0.041, 5.757, -14.106], [-0.413, 3.011, -14.049], [0.341, 8.466, -14.095], [-0.76, 0.368, -14.005], [-5.018, 9.239, -13.933], [-3.108, 3.479, -13.911], [-2.375, 8.874, -13.893], [-5.379, 6.494, -13.633], [-2.726, 6.198, -13.708], [-5.765, 3.848, -13.576], [1.092, 4.272, -12.751], [1.5, 6.925, -12.761], [-1.968, 1.854, -12.706], [-1.508, 4.546, -12.702], [-1.124, 7.305, -12.692], [-4.576, 2.236, -12.593], [0.602, 1.544, -12.507], [-3.555, 10.408, -12.531], [-4.158, 4.998, -12.415], [-3.879, 7.816, -12.435], [0.373, 8.321, -11.479], [-0.138, 4.343, -10.836], [-3.838, 9.346, -10.426], [0.049, 2.096, -10.206], [-3.844, 4.86, -10.094], [-3.892, 2.39, -10.001], [0.007, 6.508, -10.068], [-1.883, 1.904, -8.839], [1.969, 5.79, -8.928], [-1.945, 5.776, -8.87], [-2.021, 9.588, -8.85], [-5.727, 5.674, -8.86], [-1.845, 3.847, -7.472], [1.967, 7.667, -7.491], [-5.731, 7.675, -7.556], [-2.005, 7.67, -7.476], [-5.86, 3.805, -7.449], [-0.013, 7.675, -6.162], [-3.845, 3.838, -6.158], [-3.88, 7.706, -6.102], [-7.719, 3.855, -6.068], [0.058, 3.843, -6.125], [0.0, 9.616, -4.76], [-3.846, 5.77, -4.76], [-3.846, 9.616, -4.76], [0.0, 1.923, -4.76], [0.0, 5.77, -4.76], [1.923, 5.77, -3.4], [-1.923, 1.923, -3.4], [-1.923, 5.77, -3.4], [-1.923, 9.616, -3.4], [-5.77, 5.77, -3.4], [1.923, 7.693, -2.04], [-1.923, 3.846, -2.04], [-1.923, 7.693, -2.04], [-5.77, 3.846, -2.04], [-5.77, 7.693, -2.04], [-3.846, 7.693, -0.68], [-7.693, 3.846, -0.68], [0.0, 3.846, -0.68], [0.0, 7.693, -0.68], [-3.846, 3.846, -0.68], [-3.846, 9.616, 0.68], [0.0, 1.923, 0.68], [0.0, 5.77, 0.68], [0.0, 9.616, 0.68], [-3.846, 5.77, 0.68], [-1.923, 5.77, 2.04], [-1.923, 9.616, 2.04], [-5.77, 5.77, 2.04], [1.923, 5.77, 2.04], [-1.923, 1.923, 2.04], [-1.923, 7.693, 3.4], [-5.77, 3.846, 3.4], [-5.77, 7.693, 3.4], [1.923, 7.693, 3.4], [-1.923, 3.846, 3.4], [0.0, 3.846, 4.76], [0.0, 7.693, 4.76], [-3.846, 3.846, 4.76], [-3.846, 7.693, 4.76], [-3.846, 11.539, 4.76], [0.028, 5.776, 6.16], [-0.006, 9.569, 6.124], [-3.848, 5.761, 6.076], [-3.866, 9.654, 6.1], [-0.009, 1.932, 6.157], [-1.956, 5.798, 7.444], [-1.963, 9.571, 7.46], [-1.956, 1.855, 7.522], [1.973, 5.774, 7.562], [-5.734, 5.796, 7.509], [-5.384, 3.808, 8.684], [-2.151, 3.852, 8.722], [-2.534, 7.684, 8.754], [-5.085, 7.709, 8.831], [1.964, 7.654, 9.033], [0.095, 3.668, 9.4], [-3.838, 4.212, 10.168], [3.356, 7.39, 11.02], [-2.055, 7.975, 11.065], [0.68, 7.685, 11.072], [-4.8, 8.316, 11.175], [-5.509, 3.134, 11.166], [0.253, 4.914, 11.328], [-0.08, 2.346, 11.307], [-5.033, 5.773, 11.316], [-2.76, 2.713, 11.338], [-2.412, 5.354, 11.379], [-3.215, 9.608, 12.184], [-0.853, 6.539, 12.413], [1.843, 6.15, 12.364], [-0.531, 9.171, 12.372], [-1.658, 1.126, 12.486], [-6.668, 4.61, 12.504], [-3.547, 6.951, 12.625], [1.468, 3.431, 12.681], [-1.254, 3.816, 12.724], [-3.966, 4.196, 12.692], [0.661, 7.664, 14.082], [3.359, 7.256, 14.076], [-2.015, 8.093, 14.1], [-5.541, 3.013, 14.093], [-4.686, 8.499, 14.122], [0.307, 5.017, 14.142], [-2.825, 2.63, 14.148], [-2.395, 5.394, 14.166], [-5.106, 5.743, 14.166], [-0.105, 2.263, 14.166], [-3.965, 4.196, 15.573], [-3.552, 6.927, 15.587], [-1.652, 1.111, 15.575], [1.448, 3.45, 15.584], [-6.654, 4.57, 15.589], [1.831, 6.145, 15.597], [-0.505, 9.202, 15.597], [-1.257, 3.829, 15.587], [-0.86, 6.538, 15.598], [-3.178, 9.602, 15.632], [0.663, 7.674, 17.074], [0.285, 4.988, 17.06], [-0.103, 2.282, 17.05], [3.358, 7.28, 17.08], [-2.026, 8.062, 17.088], [-2.412, 5.371, 17.056], [-2.802, 2.664, 17.055], [-4.714, 8.451, 17.078], [-5.103, 5.747, 17.054], [-5.492, 3.048, 17.08], [-0.874, 6.521, 18.553], [-1.259, 3.829, 18.501], [-1.642, 1.132, 18.516], [1.817, 6.133, 18.553], [-3.565, 6.901, 18.552], [-3.953, 4.211, 18.535], [-0.488, 9.212, 18.563], [1.439, 3.439, 18.511], [-6.64, 4.593, 18.54], [-3.18, 9.594, 18.585], [0.671, 7.673, 20.017], [0.28, 4.974, 20.003], [-0.105, 2.292, 19.986], [3.353, 7.293, 20.02], [-2.023, 8.054, 20.04], [-2.405, 5.357, 20.015], [-2.785, 2.674, 20.0], [-4.73, 8.44, 20.025], [-5.11, 5.748, 20.015], [-5.49, 3.061, 20.035]]}}, {"contact_face": "(100)", "contact_strains_percent": [1.5, 1.5], "area_angstrom2": 74.0, "formula": "Al36Co46Si83", "electron_barrier_eV": 0.43, "hole_barrier_eV": 0.69, "interface_energy_J_per_m2": 1.16, "depth_of_the_deepest_atom_whose_bonding_differs_from_the_bulks_angstrom": 5.4, "k_mesh": [4, 4, 1], "largest_force_eV_per_angstrom": 0.045, "relaxation_settled": true, "thickest_mixed_layer_angstrom": 1.5, "contact_atoms": 82, "contact_atoms_over_3.6_angstrom_from_the_semiconductors": 45, "structure_from_the_learned_potential": {"lattice_angstrom": [[3.846, 7.693, 0.0], [-7.693, 3.846, 0.0], [-3.127, -1.341, 34.252]], "species": ["Co", "Co", "Co", "Co", "Co", "Co", "Co", "Co", "Co", "Al", "Al", "Al", "Al", "Al", "Al", "Al", "Al", "Al", "Co", "Co", "Co", "Co", "Co", "Co", "Co", "Co", "Co", "Si", "Si", "Si", "Si", "Si", "Si", "Si", "Si", "Si", "Si", "Si", "Si", "Si", "Si", "Si", "Si", "Si", "Si", "Si", "Si", "Si", "Si", "Si", "Si", "Si", "Si", "Si", "Si", "Si", "Si", "Si", "Si", "Si", "Si", "Si", "Si", "Si", "Si", "Si", "Si", "Si", "Si", "Si", "Si", "Si", "Si", "Si", "Si", "Si", "Si", "Si", "Si", "Si", "Si", "Si", "Si", "Si", "Si", "Si", "Si", "Si", "Si", "Si", "Si", "Si", "Si", "Si", "Si", "Si", "Si", "Si", "Si", "Si", "Si", "Co", "Si", "Si", "Si", "Si", "Si", "Si", "Si", "Si", "Si", "Co", "Co", "Co", "Co", "Co", "Co", "Co", "Co", "Co", "Al", "Al", "Al", "Al", "Al", "Al", "Al", "Al", "Al", "Co", "Co", "Co", "Co", "Co", "Co", "Co", "Co", "Co", "Al", "Al", "Al", "Al", "Al", "Al", "Al", "Al", "Al", "Co", "Co", "Co", "Co", "Co", "Co", "Co", "Co", "Co", "Al", "Al", "Al", "Al", "Al", "Al", "Al", "Al", "Al"], "cartesian_positions_angstrom": [[-5.253, 5.397, -14.937], [2.452, 7.96, -14.933], [-0.124, 9.242, -14.927], [1.162, 5.38, -14.934], [-1.421, 6.685, -14.919], [-2.714, 4.122, -14.92], [-0.119, 2.83, -14.915], [-2.684, 10.544, -14.893], [-3.968, 7.938, -14.896], [0.546, 7.287, -13.594], [-2.045, 2.195, -13.569], [-0.815, 4.778, -13.558], [-4.606, 9.86, -13.539], [-2.049, 8.639, -13.525], [-5.882, 7.269, -13.534], [-7.149, 4.806, -13.502], [-4.632, 3.488, -13.486], [-3.355, 6.013, -13.461], [0.026, 9.099, -12.115], [1.124, 5.33, -12.14], [2.445, 7.927, -12.07], [-1.323, 6.791, -12.058], [-2.834, 10.647, -11.987], [-0.278, 2.979, -12.011], [-2.72, 4.027, -11.99], [-3.932, 7.931, -11.888], [-5.016, 5.267, -11.461], [1.702, 3.457, -10.963], [-2.044, 2.115, -10.829], [-1.968, 8.72, -10.861], [-4.606, 3.165, -10.862], [0.374, 1.054, -10.813], [-0.791, 4.864, -10.801], [0.618, 7.175, -10.81], [-4.613, 9.888, -10.801], [-3.089, 6.034, -10.708], [-5.877, 5.607, -9.118], [1.748, 6.038, -8.899], [-1.818, 5.671, -8.79], [-1.147, 9.6, -8.724], [-2.557, 1.931, -8.583], [1.831, 3.865, -7.752], [-5.719, 3.836, -7.521], [-1.797, 7.651, -7.481], [-2.017, 3.848, -7.387], [1.946, 7.745, -7.37], [0.03, 7.672, -6.041], [-3.895, 3.872, -6.054], [-3.876, 7.694, -6.259], [-7.636, 3.854, -6.121], [0.006, 3.83, -6.174], [0.0, 9.616, -4.76], [-3.846, 5.77, -4.76], [-3.846, 9.616, -4.76], [0.0, 1.923, -4.76], [0.0, 5.77, -4.76], [1.923, 5.77, -3.4], [-1.923, 1.923, -3.4], [-1.923, 5.77, -3.4], [-1.923, 9.616, -3.4], [-5.77, 5.77, -3.4], [1.923, 7.693, -2.04], [-1.923, 3.846, -2.04], [-1.923, 7.693, -2.04], [-5.77, 3.846, -2.04], [-5.77, 7.693, -2.04], [-3.846, 7.693, -0.68], [-7.693, 3.846, -0.68], [0.0, 3.846, -0.68], [0.0, 7.693, -0.68], [-3.846, 3.846, -0.68], [-3.846, 9.616, 0.68], [0.0, 1.923, 0.68], [0.0, 5.77, 0.68], [0.0, 9.616, 0.68], [-3.846, 5.77, 0.68], [-1.923, 5.77, 2.04], [-1.923, 9.616, 2.04], [-5.77, 5.77, 2.04], [1.923, 5.77, 2.04], [-1.923, 1.923, 2.04], [-1.923, 7.693, 3.4], [-5.77, 3.846, 3.4], [-5.77, 7.693, 3.4], [1.923, 7.693, 3.4], [-1.923, 3.846, 3.4], [0.0, 3.846, 4.76], [0.0, 7.693, 4.76], [-3.846, 3.846, 4.76], [-3.846, 7.693, 4.76], [-3.846, 11.539, 4.76], [0.022, 5.763, 6.167], [0.044, 9.634, 6.125], [-3.871, 5.73, 6.12], [-3.837, 9.587, 6.138], [0.026, 1.98, 6.132], [-1.821, 2.779, 7.357], [-1.945, 5.201, 7.35], [-5.772, 5.826, 7.53], [1.936, 5.719, 7.555], [-1.97, 9.682, 7.589], [0.173, 9.441, 8.366], [-3.406, 9.975, 9.462], [-5.39, 7.235, 9.46], [1.119, 7.613, 9.364], [-6.332, 4.697, 9.558], [-2.476, 5.859, 9.56], [0.087, 4.643, 9.855], [-1.452, 2.186, 9.605], [-1.368, 8.452, 9.664], [-3.864, 3.491, 9.736], [2.14, 5.705, 9.715], [-3.353, 7.791, 10.592], [3.218, 7.937, 10.622], [0.5, 2.646, 10.824], [-4.494, 5.376, 10.824], [-0.664, 6.592, 10.856], [-1.896, 4.068, 10.963], [0.517, 9.237, 10.923], [-1.894, 10.571, 11.025], [-3.953, 9.803, 12.21], [1.291, 7.2, 12.221], [-5.212, 7.304, 12.256], [0.004, 4.69, 12.396], [-6.471, 4.711, 12.346], [-2.611, 6.016, 12.33], [-1.335, 2.089, 12.347], [-1.37, 8.538, 12.337], [-3.862, 3.457, 12.403], [-3.283, 7.92, 13.688], [-0.664, 6.625, 13.695], [0.605, 2.772, 13.717], [3.146, 7.867, 13.698], [0.597, 9.167, 13.705], [-4.534, 5.364, 13.725], [-1.984, 10.467, 13.722], [-1.958, 4.06, 13.74], [1.892, 5.337, 13.76], [1.235, 7.26, 15.117], [-3.889, 9.825, 15.121], [-1.335, 8.542, 15.112], [-0.043, 4.699, 15.14], [-5.177, 7.263, 15.129], [-2.606, 5.989, 15.115], [-1.328, 2.125, 15.118], [-6.46, 4.693, 15.121], [-3.897, 3.414, 15.127], [1.88, 5.34, 16.542], [-3.253, 7.902, 16.523], [-0.686, 6.623, 16.521], [0.596, 2.768, 16.53], [-4.536, 5.343, 16.526], [-1.969, 4.054, 16.525], [3.16, 7.899, 16.516], [-1.974, 10.466, 16.523], [0.594, 9.181, 16.518], [1.236, 7.262, 17.924], [-3.897, 9.821, 17.93], [-1.33, 8.546, 17.92], [-0.041, 4.691, 17.932], [-5.18, 7.267, 17.936], [-2.612, 5.976, 17.917], [-1.328, 2.129, 17.919], [-6.457, 4.696, 17.928], [-3.899, 3.415, 17.923]]}, "structure_relaxed_in_r2scan": {"lattice_angstrom": [[3.846, 7.693, 0.0], [-7.693, 3.846, 0.0], [-3.112, -1.369, 34.206]], "species": ["Co", "Co", "Co", "Co", "Co", "Co", "Co", "Co", "Co", "Al", "Al", "Al", "Al", "Al", "Al", "Al", "Al", "Al", "Co", "Co", "Co", "Co", "Co", "Co", "Co", "Co", "Co", "Si", "Si", "Si", "Si", "Si", "Si", "Si", "Si", "Si", "Si", "Si", "Si", "Si", "Si", "Si", "Si", "Si", "Si", "Si", "Si", "Si", "Si", "Si", "Si", "Si", "Si", "Si", "Si", "Si", "Si", "Si", "Si", "Si", "Si", "Si", "Si", "Si", "Si", "Si", "Si", "Si", "Si", "Si", "Si", "Si", "Si", "Si", "Si", "Si", "Si", "Si", "Si", "Si", "Si", "Si", "Si", "Si", "Si", "Si", "Si", "Si", "Si", "Si", "Si", "Si", "Si", "Si", "Si", "Si", "Si", "Si", "Si", "Si", "Si", "Co", "Si", "Si", "Si", "Si", "Si", "Si", "Si", "Si", "Si", "Co", "Co", "Co", "Co", "Co", "Co", "Co", "Co", "Co", "Al", "Al", "Al", "Al", "Al", "Al", "Al", "Al", "Al", "Co", "Co", "Co", "Co", "Co", "Co", "Co", "Co", "Co", "Al", "Al", "Al", "Al", "Al", "Al", "Al", "Al", "Al", "Co", "Co", "Co", "Co", "Co", "Co", "Co", "Co", "Co", "Al", "Al", "Al", "Al", "Al", "Al", "Al", "Al", "Al"], "cartesian_positions_angstrom": [[-5.253, 5.421, -14.942], [2.456, 7.985, -14.914], [-0.13, 9.267, -14.915], [1.157, 5.396, -14.914], [-1.428, 6.707, -14.896], [-2.715, 4.151, -14.904], [-0.124, 2.854, -14.905], [-2.688, 10.567, -14.885], [-3.969, 7.963, -14.888], [0.547, 7.301, -13.566], [-2.054, 2.225, -13.553], [-0.817, 4.799, -13.523], [-4.612, 9.886, -13.516], [-2.059, 8.655, -13.514], [-5.879, 7.29, -13.542], [-7.128, 4.828, -13.476], [-4.634, 3.538, -13.47], [-3.372, 6.036, -13.424], [-0.016, 9.148, -12.142], [1.132, 5.304, -12.087], [2.452, 7.99, -12.084], [-1.312, 6.838, -12.029], [-2.805, 10.622, -11.996], [-0.29, 2.957, -12.001], [-2.716, 4.055, -11.972], [-3.955, 7.996, -11.918], [-4.996, 5.268, -11.316], [1.71, 3.436, -11.013], [-2.077, 2.129, -10.833], [-1.993, 8.724, -10.856], [-4.58, 3.173, -10.845], [0.372, 1.029, -10.816], [-0.806, 4.865, -10.829], [0.63, 7.24, -10.832], [-4.609, 9.936, -10.829], [-3.077, 6.092, -10.716], [-5.898, 5.552, -9.096], [1.758, 6.051, -8.925], [-1.814, 5.657, -8.801], [-1.168, 9.543, -8.694], [-2.585, 1.923, -8.58], [1.818, 3.854, -7.766], [-5.722, 3.796, -7.511], [-1.81, 7.603, -7.453], [-2.012, 3.834, -7.382], [1.951, 7.741, -7.369], [0.035, 7.673, -6.04], [-3.895, 3.868, -6.053], [-3.888, 7.689, -6.252], [-7.631, 3.851, -6.113], [0.009, 3.832, -6.173], [0.0, 9.616, -4.76], [-3.846, 5.77, -4.76], [-3.846, 9.616, -4.76], [0.0, 1.923, -4.76], [0.0, 5.77, -4.76], [1.923, 5.77, -3.4], [-1.923, 1.923, -3.4], [-1.923, 5.77, -3.4], [-1.923, 9.616, -3.4], [-5.77, 5.77, -3.4], [1.923, 7.693, -2.04], [-1.923, 3.846, -2.04], [-1.923, 7.693, -2.04], [-5.77, 3.846, -2.04], [-5.77, 7.693, -2.04], [-3.846, 7.693, -0.68], [-7.693, 3.846, -0.68], [0.0, 3.846, -0.68], [0.0, 7.693, -0.68], [-3.846, 3.846, -0.68], [-3.846, 9.616, 0.68], [0.0, 1.923, 0.68], [0.0, 5.77, 0.68], [0.0, 9.616, 0.68], [-3.846, 5.77, 0.68], [-1.923, 5.77, 2.04], [-1.923, 9.616, 2.04], [-5.77, 5.77, 2.04], [1.923, 5.77, 2.04], [-1.923, 1.923, 2.04], [-1.923, 7.693, 3.4], [-5.77, 3.846, 3.4], [-5.77, 7.693, 3.4], [1.923, 7.693, 3.4], [-1.923, 3.846, 3.4], [0.0, 3.846, 4.76], [0.0, 7.693, 4.76], [-3.846, 3.846, 4.76], [-3.846, 7.693, 4.76], [-3.846, 11.539, 4.76], [0.002, 5.767, 6.17], [0.084, 9.635, 6.112], [-3.895, 5.732, 6.109], [-3.843, 9.599, 6.142], [0.021, 1.975, 6.132], [-1.83, 2.783, 7.351], [-1.976, 5.209, 7.341], [-5.776, 5.819, 7.557], [1.9, 5.852, 7.586], [-1.976, 9.686, 7.6], [0.149, 9.446, 8.342], [-3.418, 9.94, 9.487], [-5.334, 7.221, 9.47], [1.118, 7.6, 9.352], [-6.332, 4.67, 9.567], [-2.479, 5.841, 9.564], [0.096, 4.632, 9.867], [-1.419, 2.171, 9.602], [-1.359, 8.448, 9.662], [-3.836, 3.483, 9.732], [2.133, 5.682, 9.753], [-3.31, 7.762, 10.595], [3.225, 7.931, 10.623], [0.528, 2.646, 10.802], [-4.472, 5.364, 10.81], [-0.658, 6.577, 10.814], [-1.87, 4.054, 10.938], [0.524, 9.231, 10.894], [-1.869, 10.576, 10.986], [-3.928, 9.794, 12.185], [1.3, 7.186, 12.183], [-5.187, 7.297, 12.231], [0.013, 4.685, 12.378], [-6.454, 4.702, 12.314], [-2.595, 6.008, 12.298], [-1.322, 2.08, 12.313], [-1.358, 8.529, 12.304], [-3.847, 3.447, 12.374], [-3.263, 7.911, 13.673], [-0.655, 6.62, 13.676], [0.616, 2.759, 13.689], [3.162, 7.865, 13.67], [0.608, 9.154, 13.676], [-4.521, 5.358, 13.698], [-1.972, 10.458, 13.698], [-1.943, 4.053, 13.718], [1.909, 5.334, 13.724], [1.251, 7.25, 15.084], [-3.878, 9.816, 15.091], [-1.323, 8.536, 15.086], [-0.023, 4.695, 15.114], [-5.162, 7.262, 15.097], [-2.594, 5.984, 15.089], [-1.316, 2.116, 15.086], [-6.446, 4.685, 15.091], [-3.886, 3.406, 15.098], [1.891, 5.333, 16.518], [-3.24, 7.895, 16.501], [-0.674, 6.617, 16.496], [0.61, 2.764, 16.493], [-4.523, 5.336, 16.498], [-1.958, 4.049, 16.497], [3.172, 7.894, 16.476], [-1.96, 10.46, 16.493], [0.605, 9.175, 16.487], [1.253, 7.259, 17.895], [-3.882, 9.819, 17.9], [-1.319, 8.542, 17.895], [-0.029, 4.685, 17.908], [-5.166, 7.26, 17.907], [-2.599, 5.971, 17.897], [-1.313, 2.121, 17.883], [-6.446, 4.69, 17.9], [-3.888, 3.41, 17.9]]}}, {"contact_face": "(110)", "contact_strains_percent": [2.1, -3.7], "area_angstrom2": 44.4, "formula": "Al23Co27Si51", "electron_barrier_eV": 0.56, "hole_barrier_eV": 0.56, "interface_energy_J_per_m2": 1.0, "rough_electron_barriers_at_the_semiconductors_upper_and_lower_faces_from_the_field_in_its_middle_eV": [0.4, 0.73], "k_mesh": [6, 4, 1], "largest_force_eV_per_angstrom": 0.065, "relaxation_settled": true, "thickest_mixed_layer_angstrom": 0.3, "contact_atoms": 50, "contact_atoms_over_3.6_angstrom_from_the_semiconductors": 25, "structure_from_the_learned_potential": {"lattice_angstrom": [[3.846, 3.846, 0.0], [-7.693, 3.846, 0.0], [2.34, -2.258, 34.951]], "species": ["Al", "Al", "Al", "Al", "Co", "Co", "Co", "Co", "Si", "Si", "Co", "Co", "Al", "Co", "Al", "Co", "Si", "Si", "Si", "Si", "Si", "Si", "Si", "Si", "Si", "Si", "Si", "Si", "Si", "Si", "Si", "Si", "Si", "Si", "Si", "Si", "Si", "Si", "Si", "Si", "Si", "Si", "Si", "Si", "Si", "Si", "Si", "Si", "Si", "Si", "Si", "Si", "Si", "Si", "Si", "Si", "Si", "Si", "Si", "Si", "Si", "Si", "Co", "Co", "Al", "Co", "Si", "Si", "Si", "Co", "Co", "Co", "Co", "Al", "Al", "Al", "Al", "Al", "Al", "Al", "Al", "Co", "Co", "Co", "Co", "Al", "Al", "Al", "Al", "Co", "Co", "Co", "Co", "Al", "Al", "Al", "Al", "Co", "Co", "Co", "Co"], "cartesian_positions_angstrom": [[-0.039, 3.946, -12.784], [-1.988, 2.051, -12.788], [-2.92, 6.852, -12.69], [-4.869, 4.918, -12.656], [0.433, 1.542, -12.73], [2.373, 3.482, -12.706], [-4.399, 2.518, -12.706], [-2.452, 4.463, -12.687], [-1.386, 5.318, -10.81], [-0.521, 0.619, -10.835], [0.913, 4.97, -10.814], [-1.028, 2.941, -10.814], [1.314, 2.587, -10.695], [-3.898, 5.929, -10.628], [-3.433, 3.484, -10.667], [-5.863, 3.957, -10.52], [-1.921, 1.94, -8.95], [-2.575, 5.832, -8.733], [-5.073, 5.711, -8.682], [1.974, 3.869, -7.539], [-1.982, 3.847, -7.527], [-5.764, 3.847, -7.452], [-3.841, 3.804, -6.095], [3.84, 3.888, -6.105], [0.002, 3.852, -6.191], [-3.846, 5.77, -4.76], [0.0, 1.923, -4.76], [0.0, 5.77, -4.76], [-1.923, 1.923, -3.4], [-1.923, 5.77, -3.4], [1.923, 1.923, -3.4], [-1.923, 3.846, -2.04], [-5.77, 3.846, -2.04], [1.923, 3.846, -2.04], [3.846, 3.846, -0.68], [0.0, 3.846, -0.68], [-3.846, 3.846, -0.68], [0.0, 1.923, 0.68], [0.0, 5.77, 0.68], [-3.846, 5.77, 0.68], [-1.923, 5.77, 2.04], [1.923, 1.923, 2.04], [-1.923, 1.923, 2.04], [-5.77, 3.846, 3.4], [1.923, 3.846, 3.4], [-1.923, 3.846, 3.4], [0.0, 3.846, 4.76], [-3.846, 3.846, 4.76], [0.0, 0.0, 4.76], [0.017, 5.769, 6.138], [-3.894, 5.774, 6.128], [0.03, 1.918, 6.108], [-1.962, 5.758, 7.44], [-1.856, 1.922, 7.472], [1.895, 1.925, 7.557], [-1.907, 3.848, 8.822], [-5.821, 3.776, 8.914], [1.922, 3.905, 8.919], [-3.727, 3.139, 10.126], [-0.059, 4.397, 10.174], [-3.867, 7.427, 10.389], [-4.994, 5.338, 10.73], [-3.534, 1.849, 12.055], [-1.525, 3.726, 12.135], [0.903, 3.115, 12.166], [-6.539, 4.516, 12.191], [-1.114, 1.332, 12.285], [-2.09, 6.067, 12.324], [-3.89, 4.116, 12.369], [1.787, 4.156, 14.153], [-4.936, 3.178, 14.151], [-0.106, 2.176, 14.164], [-2.98, 5.059, 14.199], [-5.41, 5.581, 14.152], [-0.58, 4.594, 14.193], [-2.505, 2.68, 14.215], [-3.535, 7.452, 14.198], [-3.959, 4.108, 16.215], [0.848, 3.155, 16.197], [-2.031, 6.036, 16.214], [-1.077, 1.23, 16.2], [-4.443, 6.507, 16.183], [0.363, 5.562, 16.213], [-6.363, 4.592, 16.192], [-1.546, 3.63, 16.215], [-5.403, 5.552, 18.193], [-0.59, 4.59, 18.226], [-3.48, 7.475, 18.19], [-2.514, 2.666, 18.222], [1.811, 4.11, 18.211], [-4.918, 3.147, 18.214], [-0.113, 2.188, 18.211], [-2.994, 5.069, 18.214], [0.845, 3.149, 20.221], [-2.032, 6.028, 20.215], [-1.078, 1.229, 20.224], [-3.952, 4.105, 20.216], [0.372, 5.552, 20.243], [-6.364, 4.591, 20.186], [-1.555, 3.626, 20.244], [-4.438, 6.511, 20.186]]}, "structure_relaxed_in_r2scan": {"lattice_angstrom": [[3.846, 3.846, 0.0], [-7.693, 3.846, 0.0], [2.346, -2.263, 34.959]], "species": ["Al", "Al", "Al", "Al", "Co", "Co", "Co", "Co", "Si", "Si", "Co", "Co", "Al", "Co", "Al", "Co", "Si", "Si", "Si", "Si", "Si", "Si", "Si", "Si", "Si", "Si", "Si", "Si", "Si", "Si", "Si", "Si", "Si", "Si", "Si", "Si", "Si", "Si", "Si", "Si", "Si", "Si", "Si", "Si", "Si", "Si", "Si", "Si", "Si", "Si", "Si", "Si", "Si", "Si", "Si", "Si", "Si", "Si", "Si", "Si", "Si", "Si", "Co", "Co", "Al", "Co", "Si", "Si", "Si", "Co", "Co", "Co", "Co", "Al", "Al", "Al", "Al", "Al", "Al", "Al", "Al", "Co", "Co", "Co", "Co", "Al", "Al", "Al", "Al", "Co", "Co", "Co", "Co", "Al", "Al", "Al", "Al", "Co", "Co", "Co", "Co"], "cartesian_positions_angstrom": [[-0.038, 3.947, -12.774], [-1.982, 2.046, -12.784], [-2.916, 6.847, -12.691], [-4.864, 4.917, -12.65], [0.44, 1.544, -12.72], [2.369, 3.484, -12.698], [-4.396, 2.512, -12.709], [-2.443, 4.452, -12.687], [-1.396, 5.318, -10.792], [-0.522, 0.63, -10.827], [0.921, 4.98, -10.811], [-1.043, 2.948, -10.811], [1.315, 2.598, -10.666], [-3.897, 5.948, -10.649], [-3.442, 3.488, -10.671], [-5.886, 3.971, -10.582], [-1.93, 1.942, -8.948], [-2.578, 5.848, -8.71], [-5.043, 5.68, -8.674], [1.979, 3.861, -7.548], [-1.987, 3.849, -7.527], [-5.762, 3.848, -7.425], [-3.839, 3.808, -6.083], [3.839, 3.881, -6.099], [0.005, 3.851, -6.191], [-3.846, 5.77, -4.76], [0.0, 1.923, -4.76], [0.0, 5.77, -4.76], [-1.923, 1.923, -3.4], [-1.923, 5.77, -3.4], [1.923, 1.923, -3.4], [-1.923, 3.846, -2.04], [-5.77, 3.846, -2.04], [1.923, 3.846, -2.04], [3.846, 3.846, -0.68], [0.0, 3.846, -0.68], [-3.846, 3.846, -0.68], [0.0, 1.923, 0.68], [0.0, 5.77, 0.68], [-3.846, 5.77, 0.68], [-1.923, 5.77, 2.04], [1.923, 1.923, 2.04], [-1.923, 1.923, 2.04], [-5.77, 3.846, 3.4], [1.923, 3.846, 3.4], [-1.923, 3.846, 3.4], [0.0, 3.846, 4.76], [-3.846, 3.846, 4.76], [0.0, 0.0, 4.76], [0.02, 5.766, 6.14], [-3.9, 5.776, 6.122], [0.031, 1.923, 6.109], [-1.965, 5.75, 7.422], [-1.856, 1.933, 7.477], [1.895, 1.956, 7.556], [-1.927, 3.865, 8.828], [-5.844, 3.777, 8.875], [1.916, 3.92, 8.94], [-3.737, 3.09, 10.105], [-0.087, 4.44, 10.156], [-3.847, 7.388, 10.365], [-5.017, 5.305, 10.713], [-3.517, 1.855, 12.062], [-1.548, 3.768, 12.153], [0.872, 3.134, 12.149], [-6.602, 4.542, 12.145], [-1.156, 1.353, 12.28], [-2.08, 6.079, 12.32], [-3.887, 4.112, 12.346], [1.789, 4.146, 14.153], [-4.93, 3.174, 14.138], [-0.108, 2.168, 14.152], [-2.981, 5.066, 14.176], [-5.418, 5.572, 14.142], [-0.576, 4.595, 14.188], [-2.504, 2.68, 14.207], [-3.525, 7.455, 14.182], [-3.95, 4.1, 16.209], [0.857, 3.143, 16.196], [-2.022, 6.026, 16.207], [-1.068, 1.215, 16.196], [-4.433, 6.495, 16.179], [0.377, 5.549, 16.209], [-6.353, 4.581, 16.183], [-1.539, 3.618, 16.205], [-5.392, 5.54, 18.195], [-0.579, 4.578, 18.226], [-3.468, 7.464, 18.191], [-2.503, 2.655, 18.224], [1.823, 4.098, 18.212], [-4.906, 3.133, 18.215], [-0.105, 2.178, 18.212], [-2.98, 5.055, 18.214], [0.857, 3.139, 20.226], [-2.021, 6.018, 20.224], [-1.068, 1.217, 20.23], [-3.942, 4.095, 20.224], [0.382, 5.544, 20.249], [-6.354, 4.582, 20.194], [-1.545, 3.615, 20.257], [-4.425, 6.497, 20.194]]}}, {"contact_face": "(100)", "contact_strains_percent": [-3.7, -3.7], "area_angstrom2": 59.2, "formula": "Al32Co41Si77", "electron_barrier_eV": 0.56, "hole_barrier_eV": 0.56, "interface_energy_J_per_m2": 1.14, "rough_electron_barriers_at_the_semiconductors_upper_and_lower_faces_from_the_field_in_its_middle_eV": [0.7, 0.42], "k_mesh": [4, 4, 1], "largest_force_eV_per_angstrom": 0.067, "relaxation_settled": true, "thickest_mixed_layer_angstrom": 0.4, "contact_atoms": 73, "contact_atoms_over_3.6_angstrom_from_the_semiconductors": 45, "structure_from_the_learned_potential": {"lattice_angstrom": [[7.693, 0.0, 0.0], [0.0, 7.693, 0.0], [2.11, 1.912, 38.462]], "species": ["Co", "Co", "Co", "Co", "Co", "Co", "Co", "Co", "Al", "Al", "Al", "Al", "Al", "Al", "Al", "Al", "Co", "Co", "Co", "Co", "Co", "Co", "Co", "Co", "Si", "Si", "Si", "Si", "Si", "Si", "Si", "Si", "Si", "Si", "Si", "Si", "Si", "Si", "Si", "Si", "Si", "Si", "Si", "Si", "Si", "Si", "Si", "Si", "Si", "Si", "Si", "Si", "Si", "Si", "Si", "Si", "Si", "Si", "Si", "Si", "Si", "Si", "Si", "Si", "Si", "Si", "Si", "Si", "Si", "Si", "Si", "Si", "Si", "Si", "Si", "Si", "Si", "Si", "Si", "Si", "Si", "Si", "Si", "Si", "Si", "Si", "Si", "Si", "Si", "Si", "Si", "Si", "Si", "Si", "Si", "Si", "Co", "Si", "Si", "Si", "Si", "Si", "Co", "Co", "Co", "Co", "Co", "Co", "Co", "Co", "Al", "Al", "Al", "Al", "Al", "Al", "Al", "Al", "Co", "Co", "Co", "Co", "Co", "Co", "Co", "Co", "Al", "Al", "Al", "Al", "Al", "Al", "Al", "Al", "Co", "Co", "Co", "Co", "Co", "Co", "Co", "Co", "Al", "Al", "Al", "Al", "Al", "Al", "Al", "Al"], "cartesian_positions_angstrom": [[3.852, 3.855, -17.025], [3.852, 7.702, -16.991], [1.921, 1.943, -16.99], [1.921, 5.768, -16.989], [5.783, 1.943, -16.993], [5.783, 5.768, -16.989], [7.698, 7.702, -16.98], [7.698, 3.855, -16.973], [1.911, 7.702, -15.567], [5.79, 7.701, -15.567], [3.851, 1.966, -15.566], [3.851, 5.743, -15.566], [1.93, 3.855, -15.52], [5.772, 3.854, -15.521], [7.698, 1.945, -15.449], [7.698, 5.765, -15.448], [3.851, 7.7, -14.094], [5.689, 1.934, -13.998], [2.015, 5.775, -13.998], [2.016, 1.934, -13.998], [5.688, 5.774, -13.998], [7.698, 7.701, -13.979], [7.698, 3.854, -13.899], [3.852, 3.852, -13.812], [1.9, 7.701, -12.826], [5.801, 7.7, -12.828], [1.915, 3.856, -12.717], [5.789, 3.856, -12.716], [3.853, 1.727, -12.641], [3.85, 5.982, -12.639], [7.697, 7.7, -11.478], [0.007, 3.854, -11.423], [3.856, 3.852, -11.189], [3.848, 1.718, -10.243], [3.85, 5.983, -10.244], [7.697, 5.794, -10.146], [7.695, 1.913, -10.146], [1.947, 5.814, -8.852], [1.945, 1.889, -8.852], [5.754, 5.816, -8.852], [5.752, 1.89, -8.853], [1.958, 3.851, -7.52], [5.739, 3.852, -7.52], [5.77, 7.699, -7.451], [1.928, 7.698, -7.45], [3.848, 3.847, -6.122], [3.849, 0.001, -6.106], [0.002, 3.848, -6.162], [0.002, 0.001, -6.105], [3.846, 5.77, -4.76], [3.846, 1.923, -4.76], [0.0, 5.77, -4.76], [0.0, 1.923, -4.76], [5.77, 1.923, -3.4], [5.77, 5.77, -3.4], [1.923, 1.923, -3.4], [1.923, 5.77, -3.4], [5.77, 3.846, -2.04], [5.77, 7.693, -2.04], [1.923, 3.846, -2.04], [1.923, 7.693, -2.04], [0.0, 0.0, -0.68], [0.0, 3.846, -0.68], [3.846, 0.0, -0.68], [3.846, 3.846, -0.68], [0.0, 1.923, 0.68], [0.0, 5.77, 0.68], [3.846, 1.923, 0.68], [3.846, 5.77, 0.68], [1.923, 5.77, 2.04], [1.923, 1.923, 2.04], [5.77, 5.77, 2.04], [5.77, 1.923, 2.04], [1.923, 7.693, 3.4], [1.923, 3.846, 3.4], [5.77, 7.693, 3.4], [5.77, 3.846, 3.4], [3.846, 3.846, 4.76], [3.846, 0.0, 4.76], [0.0, 3.846, 4.76], [0.0, 0.0, 4.76], [3.848, 5.755, 6.142], [3.847, 1.936, 6.142], [7.694, 5.77, 6.104], [7.694, 1.921, 6.105], [1.897, 1.938, 7.484], [1.896, 5.745, 7.484], [5.801, 1.922, 7.504], [5.801, 5.758, 7.505], [1.932, 7.687, 8.813], [5.83, 7.686, 8.839], [1.599, 3.841, 8.849], [5.811, 3.839, 8.9], [3.726, 3.852, 9.958], [3.888, 0.001, 10.114], [0.044, 7.69, 10.199], [1.767, 3.84, 11.042], [6.132, 3.842, 11.287], [0.35, 2.021, 11.416], [0.352, 5.664, 11.418], [3.923, 1.925, 11.434], [3.927, 5.764, 11.435], [4.054, 3.844, 12.561], [0.189, 7.69, 12.569], [4.027, 7.69, 12.576], [5.977, 5.699, 12.587], [5.975, 1.986, 12.588], [2.118, 5.707, 12.78], [2.117, 1.98, 12.782], [0.182, 3.843, 12.836], [5.959, 7.69, 14.072], [2.117, 7.69, 14.111], [4.064, 1.914, 14.179], [4.064, 5.773, 14.18], [5.93, 3.843, 14.188], [0.17, 1.889, 14.206], [0.17, 5.798, 14.206], [2.145, 3.844, 14.211], [4.049, 7.691, 15.626], [0.183, 7.69, 15.638], [0.182, 3.843, 15.643], [2.122, 1.909, 15.643], [2.122, 5.778, 15.642], [5.955, 1.908, 15.648], [5.955, 5.78, 15.647], [4.047, 3.844, 15.658], [0.192, 1.919, 17.097], [5.96, 7.69, 17.098], [0.192, 5.768, 17.095], [5.962, 3.843, 17.1], [4.038, 1.916, 17.101], [2.117, 7.69, 17.089], [4.038, 5.771, 17.098], [2.113, 3.843, 17.094], [5.961, 1.919, 18.56], [4.036, 7.69, 18.558], [5.961, 5.768, 18.549], [4.036, 3.844, 18.558], [2.116, 1.919, 18.552], [0.194, 7.69, 18.556], [2.116, 5.769, 18.547], [0.194, 3.844, 18.549], [0.194, 1.92, 20.014], [5.962, 7.692, 20.008], [0.197, 5.767, 20.006], [5.961, 3.841, 20.006], [4.036, 1.92, 20.015], [2.115, 7.688, 20.019], [4.032, 5.767, 20.008], [2.115, 3.845, 20.017]]}, "structure_relaxed_in_r2scan": {"lattice_angstrom": [[7.693, 0.0, 0.0], [0.0, 7.693, 0.0], [2.112, 1.915, 38.548]], "species": ["Co", "Co", "Co", "Co", "Co", "Co", "Co", "Co", "Al", "Al", "Al", "Al", "Al", "Al", "Al", "Al", "Co", "Co", "Co", "Co", "Co", "Co", "Co", "Co", "Si", "Si", "Si", "Si", "Si", "Si", "Si", "Si", "Si", "Si", "Si", "Si", "Si", "Si", "Si", "Si", "Si", "Si", "Si", "Si", "Si", "Si", "Si", "Si", "Si", "Si", "Si", "Si", "Si", "Si", "Si", "Si", "Si", "Si", "Si", "Si", "Si", "Si", "Si", "Si", "Si", "Si", "Si", "Si", "Si", "Si", "Si", "Si", "Si", "Si", "Si", "Si", "Si", "Si", "Si", "Si", "Si", "Si", "Si", "Si", "Si", "Si", "Si", "Si", "Si", "Si", "Si", "Si", "Si", "Si", "Si", "Si", "Co", "Si", "Si", "Si", "Si", "Si", "Co", "Co", "Co", "Co", "Co", "Co", "Co", "Co", "Al", "Al", "Al", "Al", "Al", "Al", "Al", "Al", "Co", "Co", "Co", "Co", "Co", "Co", "Co", "Co", "Al", "Al", "Al", "Al", "Al", "Al", "Al", "Al", "Co", "Co", "Co", "Co", "Co", "Co", "Co", "Co", "Al", "Al", "Al", "Al", "Al", "Al", "Al", "Al"], "cartesian_positions_angstrom": [[3.851, 3.853, -17.066], [3.85, 7.7, -17.007], [1.918, 1.941, -17.011], [1.918, 5.765, -17.012], [5.782, 1.941, -17.019], [5.782, 5.765, -17.009], [7.696, 7.7, -17.032], [7.696, 3.853, -17.0], [1.896, 7.699, -15.576], [5.803, 7.7, -15.576], [3.851, 1.976, -15.575], [3.85, 5.73, -15.574], [1.933, 3.854, -15.53], [5.767, 3.853, -15.53], [7.696, 1.939, -15.463], [7.696, 5.767, -15.462], [3.85, 7.7, -14.126], [5.686, 1.933, -14.01], [2.014, 5.773, -14.01], [2.013, 1.933, -14.014], [5.686, 5.773, -14.01], [7.696, 7.699, -13.967], [7.696, 3.853, -13.903], [3.851, 3.853, -13.764], [1.921, 7.701, -12.821], [5.78, 7.7, -12.823], [1.908, 3.851, -12.721], [5.794, 3.853, -12.721], [3.847, 1.733, -12.669], [3.848, 5.973, -12.668], [7.697, 7.698, -11.499], [0.006, 3.85, -11.404], [3.854, 3.85, -11.171], [3.848, 1.677, -10.256], [3.85, 6.022, -10.256], [7.695, 5.805, -10.144], [7.695, 1.896, -10.142], [1.948, 5.813, -8.854], [1.948, 1.885, -8.853], [5.75, 5.813, -8.853], [5.749, 1.886, -8.854], [1.962, 3.849, -7.523], [5.734, 3.849, -7.523], [5.769, 7.696, -7.452], [1.927, 7.695, -7.452], [3.848, 3.847, -6.12], [3.848, 0.0, -6.103], [0.001, 3.847, -6.166], [0.001, 0.0, -6.105], [3.846, 5.77, -4.76], [3.846, 1.923, -4.76], [0.0, 5.77, -4.76], [0.0, 1.923, -4.76], [5.77, 1.923, -3.4], [5.77, 5.77, -3.4], [1.923, 1.923, -3.4], [1.923, 5.77, -3.4], [5.77, 3.846, -2.04], [5.77, 7.693, -2.04], [1.923, 3.846, -2.04], [1.923, 7.693, -2.04], [0.0, 0.0, -0.68], [0.0, 3.846, -0.68], [3.846, 0.0, -0.68], [3.846, 3.846, -0.68], [0.0, 1.923, 0.68], [0.0, 5.77, 0.68], [3.846, 1.923, 0.68], [3.846, 5.77, 0.68], [1.923, 5.77, 2.04], [1.923, 1.923, 2.04], [5.77, 5.77, 2.04], [5.77, 1.923, 2.04], [1.923, 7.693, 3.4], [1.923, 3.846, 3.4], [5.77, 7.693, 3.4], [5.77, 3.846, 3.4], [3.846, 3.846, 4.76], [3.846, 0.0, 4.76], [0.0, 3.846, 4.76], [0.0, 0.0, 4.76], [3.852, 5.753, 6.143], [3.852, 1.939, 6.144], [7.696, 5.776, 6.104], [7.696, 1.916, 6.105], [1.898, 1.952, 7.484], [1.898, 5.737, 7.484], [5.803, 1.933, 7.508], [5.802, 5.757, 7.507], [1.936, 7.69, 8.796], [5.835, 7.69, 8.828], [1.532, 3.845, 8.84], [5.848, 3.845, 8.911], [3.69, 3.852, 9.904], [3.894, 0.003, 10.106], [0.045, 7.693, 10.184], [1.751, 3.842, 11.033], [6.11, 3.847, 11.302], [0.359, 2.017, 11.413], [0.357, 5.672, 11.414], [3.91, 1.957, 11.408], [3.918, 5.738, 11.41], [4.056, 3.845, 12.596], [0.194, 7.69, 12.585], [4.02, 7.692, 12.558], [5.984, 5.702, 12.591], [5.983, 1.988, 12.58], [2.125, 5.704, 12.781], [2.124, 1.988, 12.786], [0.183, 3.844, 12.836], [5.956, 7.693, 14.062], [2.12, 7.691, 14.106], [4.065, 1.911, 14.17], [4.063, 5.778, 14.172], [5.933, 3.842, 14.179], [0.175, 1.892, 14.2], [0.178, 5.797, 14.201], [2.144, 3.846, 14.216], [4.049, 7.692, 15.626], [0.184, 7.693, 15.636], [0.18, 3.843, 15.647], [2.124, 1.907, 15.647], [2.123, 5.783, 15.644], [5.956, 1.907, 15.642], [5.957, 5.782, 15.635], [4.051, 3.843, 15.656], [0.191, 1.918, 17.113], [5.962, 7.691, 17.11], [0.192, 5.772, 17.109], [5.96, 3.844, 17.113], [4.041, 1.918, 17.116], [2.117, 7.69, 17.104], [4.04, 5.771, 17.112], [2.117, 3.845, 17.106], [5.963, 1.92, 18.59], [4.038, 7.692, 18.582], [5.962, 5.769, 18.564], [4.038, 3.843, 18.585], [2.116, 1.92, 18.57], [0.194, 7.692, 18.583], [2.116, 5.77, 18.568], [0.194, 3.844, 18.57], [0.195, 1.92, 20.053], [5.963, 7.691, 20.049], [0.198, 5.769, 20.043], [5.962, 3.845, 20.046], [4.036, 1.921, 20.054], [2.115, 7.687, 20.057], [4.033, 5.768, 20.044], [2.116, 3.849, 20.054]]}}], "notes_on_the_results": {"notes": ["in 1 of its 4 cells the two crystals have mixed, so the interface isn't abrupt: the barrier there is that of the mixed layer found, and not of the contact's own crystal and face, and the interface energy includes the heat of that reaction, as far as this thin cell and short search let it go", "the search could add or remove atoms at the chemical potentials given, as if from a reservoir, and the interface energy includes what that gained; had the two crystals been their only source, with pure elements left over, the same cells would give 1.60 J/m², or less if those elements reacted in turn"]}, "run_times": ["structure search with the learned potential PET-MAD, 6 runs (101 to 212 atoms): 623 to 1,248 s each on 16 vCPUs (AMD EPYC).", "r²SCAN relaxation in our DFT code, 4 runs (101 to 189 atoms): 132 to 544 s each on 16 vCPUs (AMD EPYC, Intel Xeon).", "r²SCAN single point in our DFT code (189 atoms): 2,999 s on 16 vCPUs (Intel Xeon).", "r²SCAN single point in our DFT code, 3 runs (101 to 165 atoms): 106 to 304 s each on 16 vCPUs (AMD EPYC, Intel Xeon)."]}